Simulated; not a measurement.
{"step": "Mo(CO)* → Mo* + CO*", "face": "Mo₃Si(110)", "about": "Part of a network of reactions for the thermal atomic layer deposition of Mo3Si on itself. The slab was cut from the crystal at rev-vdW-DF2's lattice (a = 4.891 Å), and is 6.7 Å thick, with its lowest 44% of atoms held and Si outermost. In rev-vdW-DF2 it had the lowest surface energy of 15 endings of 5 low-index faces that aren't polar, each in its smallest cell, at chemical potentials midway between those of the film's equilibria with its two neighbouring solids. In rev-vdW-DF2's tests of this slab with Cl, CO and an adatom, a finer k-mesh than the energies' moved an energy of adsorption by up to 0.008 eV (0.5%), a wider cell (where the site was the same) by 0.005 eV (0.3%), and more held layers by 0.05 eV (3.1%), where the percentages are of those energies' mean size.", "method": "Plane-wave PAW DFT in our DFT code. rev-vdW-DF2 made the structures and vibrations, from starts that learned potentials proposed, and r²SCAN+rVV10, optB88-vdW and RPBE are single points on those structures. optB88-vdW is close kin to rev-vdW-DF2, so their agreement shows little, and RPBE has no dispersion, so it binds large fragments too weakly. A star marks what is adsorbed. Each fragment is alone in its cell on a clean face, where a film that grows is crowded and rough. Energies are electronic, with no zero-point energy unless they say so. The slab is Mo48Si24, with its lowest 32 atoms held, in a cell of 1.35 nm² by 22.5 Å, with a dipole correction. Its k-mesh is 2×2 shifted for structures and 3×3 shifted for energies, which are extrapolated from a Gaussian smearing of 0.2 eV. Each energy had a search for lower electronic states. rev-vdW-DF2's also tested for a magnet, and the other methods have spin only where it found one. Wavenumbers are with the slab held still, so by the reduced mass the stretch of a bond to one of its atoms is too low, by up to about half where that atom is much the lighter. Reactants and products are each at their lowest found, and apart, from runs that aren't among those timed here. Atoms count as bonded within 1.22 times the sum of their covalent radii plus 0.1 Å, and hollows of different stacking aren't told apart.", "search": "The learned potential PET-MAD began 18 scans and 40 guesses with the bonds half made, and refined the lowest, which it also tried at 24 other places. Another learned potential climbed from 32 copies of the lowest tops. DFT tried 2 of the lowest paths, and a lower one may exist. Moves between sites and conformers are taken to be faster than the step. One calculator jumped between all these structures, which is the likely cause of any warning on its trajectory's energy.", "known_errors": ["Against 15 barriers of small molecules on Ru, Rh, Ir and NiAl, derived from measurements (three are those of functionals that match molecular beams, one of them RPBE), the mean absolute error was 0.41 eV (46% of the mean size) in rev-vdW-DF2, 0.50 (55%) in r²SCAN+rVV10, 0.35 (39%) in optB88-vdW and 0.16 (18%) in RPBE. On average rev-vdW-DF2 put the 7 from the gas 0.56 eV (77%) too low, the 5 splittings on the surface 0.29 eV (31%) too low and the 3 recombinations 0.28 eV (22%) too high. In rev-vdW-DF2, 29 differences between them of over 0.2 eV (0.87 on average) were 58% off, and 86% had the right sign. So rev-vdW-DF2 missed our pass mark (0.2 eV and 25%, with differences under 50% off and 85% right in sign). RPBE met it. Trends between faces are barely tested. No measured case had a halogen, a precursor or a large ligand, or was on Mo or a silicide.", "In all 26 whole reactions that were checked against tabulated enthalpies (of metal halides, carbonyls and RuO₄), all four methods put the way from the gaseous precursor to the film too far uphill, by a mean 1.6 to 1.9 eV a molecule (47% to 57% of the mean size). Their spread doesn't show this error, and how it's shared among the steps is unknown.", "A random 162 steps were searched again on PET-MAD alone, about three times as hard and from another seed. In rev-vdW-DF2 its top was over 0.1 eV lower (about 14% of a typical barrier) in 24, and that much higher in 11. Only 10 of the lower ones were converged saddles that lead to the products, and those were at most 0.5 eV lower.", "As a test of the program alone, VASP made r²SCAN+rVV10 single points on the same structures for 1099 steps of smaller fragments without spin. Its barriers differed from our DFT code's by a mean 0.004 eV (0.6% of their mean size), and by at most 0.03."], "outcome": "The top is a saddle that was converged on DFT's forces, with a negative curvature along its mode. DFT relaxations from its two sides gave the structures before and after it. Those could stop at 0.05 eV/Å, so either may be a shelf and no true minimum.", "top_above_the_reactants_eV": {"rev-vdW-DF2": 0.35, "r²SCAN+rVV10": 0.35, "optB88-vdW": 0.4, "RPBE": 0.57, "range": "0.22 eV, 53% of their mean size (0.05 eV without RPBE)"}, "reaction_energy_eV": {"rev-vdW-DF2": 0.11, "r²SCAN+rVV10": 0.14, "optB88-vdW": 0.13, "RPBE": 0.18, "range": "0.07 eV, 50% of their mean size (0.03 eV without RPBE)", "signs": "agree"}, "rates": {"about": "By transition-state theory, at kT/h over the highest in free energy of the top and the two sides, with no tunnelling, diffusion or count of equivalent paths. Where two fragments meet, a constant is per site, and is to be multiplied by both coverages. The adsorbate's atoms vibrate harmonically on a rigid slab, with imaginary modes and those under 50 cm⁻¹ raised to that, which understates the entropy of what is loosely bound.", "°C": [200, 300, 400], "forward": {"rev-vdW-DF2_zero_point_change_to_the_top_eV": -0.01, "rev-vdW-DF2_prefactor_over_the_top_at_300_°C_per_s": "8.4e+11", "log10_rate_constant_per_s": {"rev-vdW-DF2": [8.3, 8.9, 9.4], "r²SCAN+rVV10": [8.3, 8.9, 9.4], "optB88-vdW": [7.9, 8.6, 9.1], "RPBE": [6.0, 7.0, 7.7], "range": [2.3, 1.9, 1.7], "range_without_RPBE": [0.4, 0.3, 0.3]}}, "backward": {"rev-vdW-DF2_zero_point_change_to_the_top_eV": -0.02, "rev-vdW-DF2_prefactor_over_the_top_at_300_°C_per_s": "1.4e+12", "log10_rate_constant_per_s": {"rev-vdW-DF2": [9.7, 10.1, 10.4], "r²SCAN+rVV10": [10.0, 10.4, 10.7], "optB88-vdW": [9.5, 9.9, 10.3], "RPBE": [8.1, 8.8, 9.3], "range": [1.9, 1.6, 1.4], "range_without_RPBE": [0.5, 0.5, 0.4]}}}, "in_rev-vdW-DF2": {"apart": {"Mo(CO)*": "Mo to 3 Mo and 3 Si", "Mo*": "Mo to 3 Mo and 3 Si", "CO*": "C to 1 Mo"}, "along_the_path": {"before": {"eV_against_the_top_on_the_structures_mesh": 0.0, "parting_Mo1–O3_Å": 2.52, "bonded": "Mo to 3 Mo and 3 Si; C to 1 Mo"}, "top": {"eV_against_the_top_on_the_structures_mesh": 0.0, "parting_Mo1–O3_Å": 2.65, "bonded": "Mo to 3 Mo and 3 Si; C to 1 Mo"}, "after": {"eV_against_the_top_on_the_structures_mesh": -0.26, "parting_Mo1–O3_Å": 4.52, "bonded": "Mo to 3 Mo and 3 Si; C to 1 Mo"}}, "at_the_top": {"bonds_to_the_slab_Å": {"Mo1–Mo(s)": [2.42, 2.72, 2.81], "Mo1–Si(s)": [2.54, 2.7, 2.79], "C2–Mo(s)": [2.0]}, "own_bonds_Å": {"C2–O3": 1.19}, "bader_charge_e": -0.26, "bader_charges_e": {"Mo1": 0.29, "C2": 0.62, "O3": -1.17}, "work_function_eV": {"clean": 4.7, "with_it": 4.68}, "d_band_centre_of_the_bonded_atoms_when_clean_eV": -0.34, "largest_move_of_a_slab_atom_Å": 0.19, "wavenumbers_cm-1": "61i 78 108 159 193 349 391 416 1707", "structure_Å": "Mo1 0.00 0.00 0.83; C2 -2.86 -0.56 1.34; O3 -2.23 -0.12 2.25; Mo(s) 0.74 -1.25 -1.57; Mo(s) -1.27 0.19 -1.58; Mo(s) 1.18 1.51 -0.63; Si(s) 2.66 -0.48 0.12; Si(s) -1.20 2.31 0.10; Si(s) -1.26 -2.05 0.02; Mo(s) -3.64 -1.06 -0.44"}}, "run_times": ["a search for a fragment's poses with the learned potential PET-MAD (75 atoms): 690 s on 16 vCPUs (AMD EPYC).", "a search for a step's saddles with the learned potential PET-MAD (75 atoms): 1,069 s on 16 vCPUs (Intel Xeon).", "rev-vdW-DF2 search for a saddle and its ends in our DFT code, with the learned potential PET-MAD choosing the steps, 2 runs (75 atoms): 1,032 to 1,119 s each on 16 vCPUs (AMD EPYC).", "rev-vdW-DF2 relaxation of a slab in our DFT code (72 atoms): 31 s on 16 vCPUs (AMD EPYC).", "rev-vdW-DF2 single point on a slab in our DFT code, with a search for lower electronic states, 3 runs (72 to 75 atoms): 19 to 422 s each on 16 vCPUs (AMD EPYC).", "r²SCAN+rVV10 single point on a slab in our DFT code, with a search for lower electronic states, 2 runs (72 to 75 atoms): 95 to 210 s each on 16 vCPUs (AMD EPYC).", "optB88-vdW single point on a slab in our DFT code, with a search for lower electronic states, 2 runs (72 to 75 atoms): 30 to 68 s each on 16 vCPUs (AMD EPYC).", "RPBE single point on a slab in our DFT code, with a search for lower electronic states, 2 runs (72 to 75 atoms): 39 to 78 s each on 16 vCPUs (AMD EPYC).", "searches for saddles and their ends with a learned potential, and not DFT (75 atoms): 48 s on one shared H100.", "rev-vdW-DF2 force constants of an adsorbate by finite differences in our DFT code (75 atoms): 528 s on 16 vCPUs (AMD EPYC)."]}